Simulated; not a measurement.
{"formula": "CaLa3Zn3", "space_group": "Cmmm", "property": "orbital make-up of the electronic states", "method": {"name": "r²SCAN, with Löwdin's projections of the states", "program": "our DFT code", "known_error": "In our tests on 61 crystals, our DFT code and VASP agreed within 0.05 eV on a centre and 1 point on a share nine times in ten, but another choice of orbitals often changes a share by 10 to 60% of itself, and typically moves a centre by 0.1 eV, or by 0.3 for an early metal's d and 0.7 for a metal's p."}, "notes": ["Our DFT code projects the states on free atoms' orbitals, made orthogonal by Löwdin's method, and our own script averages over energy, so counts and shares are approximate.", "A shell's centre is the mean energy of the middle 80% of its filled states, over all its element's atoms, and its marks are the means around their 10% and 90% points. Its count includes its share of the bonds, so a formally empty shell has one too.", "In our tests against measurement (in arXiv:1505.05245 and arXiv:2007.11150), r²SCAN put the d states of Zn and Cd 1.6 to 3.2 eV too high.", "Energies are from the Fermi level, and states are counted down to −12 eV, or −17 for La 5d and Zn 3d. A shell may have gaps between its marks, so its centre is a mean and needn't be a level. Weight in a distant band can pull a mark far out, and the centre too.", "Densities of states are of both spins, and are converged to about 5%, except beside narrow peaks and in dips. Those at the Fermi level are averaged over about 0.1 eV, so beside a steep edge they take in its tail.", "The rest of the states lies in shells that aren't named, such as most elements' outer s, or in no orbital, as between the atoms. Most metals' empty p shells aren't projected on, so their neighbours' counts and shares take in part of that weight.", "The empty d shell of Ca is projected on for the shares, and not for the counts.", "The d shells of Ca and La are wide enough to take in part of the neighbours' states, so their weight in the filled states and at the Fermi level can be too high.", "The f shell of La is empty in the free atom, so its count is mixed in from other states, and its weight in the filled states and at the Fermi level depends much on the projection."], "values": {"filled_shells": {"La 5d": {"electrons_per_atom": 2.8, "centre_eV": -1.38, "lower_mark_eV": -4.2, "upper_mark_eV": -0.3}, "La 4f": {"electrons_per_atom": 0.1, "centre_eV": -0.86, "lower_mark_eV": -3.8, "upper_mark_eV": -0.1}, "Zn 3d": {"electrons_per_atom": 9.9, "centre_eV": -7.18, "lower_mark_eV": -7.3, "upper_mark_eV": -7.1}}, "states_at_the_fermi_level_per_eV_per_atom": 0.74, "mean_states_per_eV_per_atom_in_ranges_from_the_fermi_level": {"−1.5 to 0 eV": 0.86, "−0.3 to 0 eV": 0.72, "0 to 0.3 eV": 0.77, "0 to 1.5 eV": 1.03}, "shares_at_the_fermi_level_percent": {"La 5d": 62, "La 4f": 7, "Ca 3d": 6, "Zn 3d": 1, "the rest": 24}, "states_at_the_fermi_level_per_eV_per_atom_of_its_element": {"Ca 3d": 0.33, "La 5d": 1.07, "La 4f": 0.12, "Zn 3d": 0.012}}, "structure": {"cell": {"a": 10.386, "b": 10.605, "c": 7.146}, "sites": [["Ca", "4g", 0.2965, 0, 0], ["La", "4h", 0.2601, 0, 0.5], ["La", "4i", 0, 0.2063, 0], ["La", "4j", 0, 0.2911, 0.5], ["Zn", "4k", 0, 0, 0.3072], ["Zn", "8m", 0.25, 0.25, 0.2458]], "relaxed_in": "r²SCAN", "starting_structure": "a calculated one from the Alexandria database"}, "ground_state": {"method": "r²SCAN", "program": "our DFT code", "energy_above_hull_meV_per_atom": 63, "magnetic_order": "none"}, "notes_on_the_results": {"notes": ["Within 1.5 eV of the Fermi level the density of states, per eV and atom and averaged over about 0.1 eV, is highest (1.67) at +1.35 eV. Within 1.5 eV of the Fermi level it is lowest (0.48) at the lower end of that range."]}, "run_times": {"this_property": ["Our DFT code, r²SCAN single point with density of states, 2 runs (14 atoms, 5×5×5 k-mesh, 9×9×9 k-mesh for the density of states): 44 to 66 s each on 16 vCPUs (AMD EPYC).", "Of these, the runs added for the analysis of the shells (methods run: r²SCAN) used 12 vCPU-minutes.", "Of these, the runs added for the analysis of the Fermi level (methods run: r²SCAN) used 18 vCPU-minutes.", "A calculation may also rest on runs that weren't added for it."]}}